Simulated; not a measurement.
{"material": "amorphous Si₅₈Al₁₆Ti₁₅B₁₁ oxide", "nominal_atomic_percent": {"Al": 5.58, "B": 3.84, "O": 65.1, "Si": 20.24, "Ti": 5.24}, "how_its_cells_were_made": "The learned potential PET-MAD-S 1.6 cooled 6 melts of about 100 atoms (starting temperature 4300 to 4500 K) at 120 K/ps, with its pressure corrected to DFT's, to 45% of their starting temperature, and then to 300 K in a few ps. VASP, in r²SCAN+rVV10 without spin, then relaxed each glass's atoms and volume at 0 K. Springs kept the hot anions from pairing. So fast a quench leaves more disorder than a real glass has, and the composition may really crystallise or unmix.", "cell": "Number 1 of 6. One cell's values scatter about the glass's.", "atoms_in_the_cell": {"Al": 6, "B": 4, "O": 65, "Si": 20, "Ti": 5}, "structure": {"method": "A learned potential's quench, last relaxed in r²SCAN+rVV10 by our DFT code.", "cubic_cell_side_angstrom": 11.411, "positions_angstrom": {"Al": [[1.88, 8.98, 0.68], [8.76, 5.09, 4.56], [7.9, 0.52, 7.31], [3.92, 1.56, 10.89], [5.8, 7.59, 9.72], [3.75, 10.24, 4.43]], "B": [[0.58, 2.19, 5.94], [8.26, 6.53, 2.06], [2.35, 0.47, 6.33], [9.35, 11.25, 3.45]], "O": [[8.64, 11.03, 8.59], [5.72, 4.04, 7.15], [4.98, 9.05, 9.22], [3.82, 1.0, 1.11], [5.44, 10.38, 3.89], [10.24, 0.01, 2.43], [7.39, 10.9, 6.02], [7.03, 4.39, 10.66], [8.6, 10.12, 3.6], [9.88, 7.74, 11.16], [5.63, 10.74, 11.21], [6.69, 0.18, 1.88], [8.58, 5.73, 0.96], [3.39, 9.6, 0.01], [5.0, 3.85, 3.35], [8.29, 1.25, 10.88], [3.33, 11.19, 5.77], [10.91, 7.4, 6.08], [2.71, 7.79, 1.99], [1.24, 1.18, 2.06], [5.22, 2.16, 5.38], [8.07, 7.84, 1.7], [2.55, 2.06, 9.91], [2.12, 0.36, 7.69], [7.32, 7.82, 10.46], [11.07, 0.48, 8.42], [11.06, 7.47, 8.76], [0.87, 7.17, 3.84], [1.57, 1.32, 5.59], [10.47, 5.33, 4.57], [4.04, 2.07, 7.71], [10.04, 2.61, 9.39], [9.34, 1.73, 6.83], [3.76, 5.76, 6.97], [0.8, 10.27, 1.09], [9.34, 3.37, 0.37], [3.92, 0.11, 9.62], [8.72, 7.78, 7.59], [2.96, 8.74, 4.48], [5.94, 6.58, 8.16], [4.71, 4.2, 0.64], [10.51, 9.62, 7.3], [9.16, 0.84, 4.37], [3.21, 3.83, 5.29], [1.08, 8.01, 10.94], [1.35, 5.59, 5.9], [5.37, 2.33, 10.44], [10.72, 9.8, 9.9], [8.53, 3.36, 4.74], [8.13, 6.05, 3.28], [4.66, 4.72, 9.43], [10.85, 1.13, 0.15], [3.3, 1.94, 3.5], [0.36, 2.66, 7.23], [6.63, 1.61, 7.62], [7.03, 3.83, 1.76], [11.08, 2.5, 4.99], [5.43, 8.94, 1.72], [3.24, 10.85, 2.82], [6.83, 8.24, 5.41], [5.46, 6.11, 2.17], [4.75, 7.01, 11.02], [7.9, 5.69, 5.99], [8.4, 9.9, 0.22], [3.28, 6.22, 4.25]], "Si": [[10.57, 1.93, 8.03], [4.43, 10.09, 10.28], [2.44, 7.5, 3.65], [4.2, 2.93, 4.39], [9.5, 2.2, 5.14], [2.92, 5.38, 5.61], [10.18, 10.55, 8.59], [4.97, 5.23, 7.92], [0.05, 0.24, 1.4], [2.78, 0.95, 2.38], [8.03, 4.3, 0.56], [3.05, 1.21, 8.64], [5.56, 4.49, 2.01], [11.08, 8.22, 10.22], [5.46, 3.92, 10.61], [10.33, 8.01, 7.42], [9.69, 2.06, 10.91], [5.44, 2.43, 6.97], [8.4, 8.25, 0.15], [0.15, 6.34, 5.07]], "Ti": [[7.11, 9.87, 4.66], [4.57, 7.4, 1.29], [7.38, 11.31, 0.2], [5.12, 10.69, 1.9], [7.31, 7.1, 6.74]]}}, "density": {"method": "The volume that VASP's r²SCAN+rVV10 gave after the learned potential's quench.", "known_error": "It was 4% from the measured density (root mean square) in 45 oxide glasses and dense films.", "g_per_cm3": 2.29}, "thermal_conductivity": {"method": "Calculated by the harmonic theory of Allen and Feldman, in r²SCAN+rVV10 without spin, by our plane-wave PAW DFT code. That relaxed the cell's atoms again at its volume, to 0.003 eV/Å, and found its force constants by perturbation theory, at 500 eV and Γ. They were interpolated to 4×4×4 wavevectors, with the long-ranged forces of the Born charges. A mode's diffusivity sums its couplings to the others by the heat flux, and we gave that sum's delta function a Gaussian's standard deviation of 1.5 meV, which is four spacings of the lower half of the modes. The modes have Bose–Einstein statistics, and the structure is frozen at every temperature. Anharmonicity, the long free paths of sound waves, any electrons' heat and a film's interfaces are left out.", "known_error": "It usually reads low, and it failed its check on films. For about 55 bulk oxide glasses at room temperature, it gave a median 0.8 of the measured value, and 0.65 to 1.1 for eight in ten. About a quarter of those were measured as diffusivities, which we multiplied by our own heat capacities. For 19 oxide and nitride films the median was 0.8 too, but that range was 0.5 to 1.6, and it predicted the changes between one laboratory's films no better than assuming none. In–Zn and In–Ga–Zn oxides read 0.45 to 0.75, and no oxide of Hf or Zr could be checked. Other temperatures are nearly unchecked, and the cold values can be much lower still, as Si₃N₄'s was at 100 K.", "at_300_k_w_per_m_k": 0.802, "along_x_y_and_z_at_300_k_w_per_m_k": [0.78, 0.751, 0.875], "by_temperature_w_per_m_k": {"100 K": 0.422, "150 K": 0.57, "200 K": 0.672, "250 K": 0.746, "300 K": 0.802, "400 K": 0.878, "500 K": 0.925, "600 K": 0.956}}, "dielectric_response": {"method": "Perturbation theory in r²SCAN+rVV10 by our DFT code, on a shifted 2×2×2 mesh, with the ions' part from the harmonic modes at Γ. One soft mode can dominate that part in a cell.", "known_error": "These weren't themselves checked against measurements. In 356 oxide cells both constants were a median 2% above those of a method in VASP, whose static constant erred by about 25% against measured oxides. That one was 1.6 to 1.8 times too high for five of nine films with much La or Zr, and only 0.4 to 0.6 of the four highest measured constants, those of Nb₂O₅, SrTa₂O₆, LaLuO₃ and a bismuth borate.", "electronic_dielectric_constant": 2.37, "static_dielectric_constant": 4.61, "mean_born_charges_e": {"Al": 2.72, "B": 2.25, "O": -1.67, "Si": 3.24, "Ti": 3.65}}, "run_times": ["r²SCAN+rVV10 relaxation, perturbation theory with a field and Allen–Feldman sums in our DFT code (100 atoms): 559 s on 16 vCPUs (AMD EPYC)."]}